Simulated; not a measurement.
{"formula": "SrZnO2", "space_group": "Pnma", "property": "point defect", "of": {"defect": "interstitial O"}, "method": {"name": "HSE06 supercell at one k-point, with the atoms relaxed from where r²SCAN left them after a search in PBEsol, and corrected for its size, with r²SCAN's changes of energy in a larger supercell of 192 atoms", "program": "VASP 6.6.1, with our DFT code for the band gap and the permittivities, and pydefect 0.10.1 for the correction", "known_error": "This sort of defect wasn't checked systematically, but donors' levels deeper than 0.1 eV were 0.3 eV from measured ones on average, and anion vacancies' 0.5 eV; those tests had no larger supercell and no relaxation in the hybrid."}, "notes": ["Charges from +2 to −2 were calculated, in a supercell of 96 atoms whose images lie 11.6 Å apart. There, at one mean-value k-point, away from Γ, VASP relaxed 40 defect structures with PBEsol, and then, with r²SCAN, the best at each charge that the defect held. A relaxation stops, often at its first step in the second functional, once it is predicted to gain under 4 meV more in the first or 8 meV in the second, and that gain is counted. One that runs out of steps may have up to 50 meV left. The size correction (after Kumagai and Oba) uses a static permittivity of 12.0 to 15.2 by axis.", "Only its likeliest places were calculated, so a lower one may have been missed.", "The remaining notes are on the crystal's structure and ground state.", "The gap in r²SCAN is typically 20 to 30% too narrow, by our tests."], "caution": "Some of these results are doubtful; see the notes after them.", "structure": {"cell": {"a": 5.818, "b": 3.337, "c": 11.331}, "sites": [["Sr", "4c", 0.1924, 0.25, 0.131], ["Zn", "4c", 0.2934, 0.25, 0.8688], ["O", "4c", 0.0489, 0.25, 0.7418], ["O", "4c", 0.2619, 0.25, 0.4585]], "relaxed_in": "r²SCAN", "starting_structure": "a measured one from the Crystallography Open Database"}, "values": {"stable_charges": null, "transition_levels": null}, "ground_state": {"method": "r²SCAN", "program": "our DFT code", "energy_above_hull_meV_per_atom": 0, "magnetic_order": "none"}, "notes_on_the_results": {"notes": ["VASP then relaxed the perfect cell and five of the defect's structures in HSE06, on the same lattice. The perfect cell's atoms moved by up to 0.02 Å, which gained 0.03 eV, and the defect's structures were given the same moves beforehand. The valence-band top is the perfect cell's highest level, moved by r²SCAN's step from its k-point to the true top. The gap of 3.83 eV is HSE06's by our DFT code on r²SCAN's structure, less the 0.01 eV by which relaxing narrowed it at the cell's k-point.", "With r²SCAN, VASP also relaxed the states that are stable or nearly so in a larger supercell, of 192 atoms whose images lie 15.1 Å apart, and corrected them likewise. That changed their energies by −0.03 eV at +1, −0.01 eV at 0, −0.03 eV at −1 and −0.05 eV at −2. HSE06 wasn't run in that cell, and its energies at those charges are given the same changes.", "Its levels in HSE06 aren't settled, since not every run finished soundly.", "Counting from the valence-band top, the study from r²SCAN's energies, in HSE06's gap of 3.84 eV on r²SCAN's structure, has (0/−2) at 2.47 eV.", "These further numbers aren't settled. By HSE06's own states, at +1, 0, −1 and −2, (+1/0) lies 0.33 eV above the valence-band top, and (0/−2) lies 1.25 eV below the conduction-band bottom.", "The remaining notes are on the crystal's structure and ground state.", "Learned potentials relaxed some other structures of this formula and put them higher, and DFT didn't calculate them, so one may still be lower."]}, "run_times": {"this_property": ["Our DFT code, r²SCAN single point (16 atoms, 40 k-points): 11 s on 4 vCPUs (Intel Xeon 6975P-C).", "Our DFT code, HSE06 single point with band energies (16 atoms, 40 k-points, bands at 3 k-points): 47 s on 16 vCPUs (AMD EPYC 9R45).", "Our DFT code, r²SCAN single point with band energies (16 atoms, 135 k-points, bands at 4 k-points): 17 s on 4 vCPUs (Intel Xeon 6975P-C).", "Our DFT code, r²SCAN DFPT Γ-point phonons, permittivity and Born charges with their ground state (16 atoms, 64 k-points, further k-points of its own for the field's response): 5 s on one H100 GPU.", "pydefect, finite-size charge corrections, 39 runs: 2 to 3 s each on 4 vCPUs, summing to 84 s.", "Its runs, timed or not, include those on the perfect crystal, and the semilocal search for the defect's structures."]}}